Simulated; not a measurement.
{"formula": "CoNiGa2", "space_group": "P4/mmm", "property": "magnetic moments under pressure", "method": {"name": "r²SCAN, from cells of slightly less and more volume with the shape and atoms relaxed, at 0 K", "program": "dft", "known_error": "In our tests of r²SCAN on three strongly magnetic metals, the net moment's fall with pressure was within 12% of the measured one in two of them, but three times too small in YFe₂, and in 29 crystals whose d ln m/d ln V was 1 or more, another meta-GGA found no magnetic order in half, and typically differed by a factor of two in the rest."}, "notes": ["The remaining notes are on the crystal's structure and ground state.", "r²SCAN puts the magnetic metals Cr, Fe and Co too low in energy beside many of their compounds, so one that has been made can seem unstable, most of all where that element is among its competing phases.", "r²SCAN can give a metal moments that are too large, or that the real one lacks, and can choose the wrong order."], "structure": {"cell": {"a": 4.023, "c": 2.937}, "sites": [["Co", "1a", 0, 0, 0], ["Ni", "1c", 0.5, 0.5, 0], ["Ga", "2e", 0, 0.5, 0.5]], "relaxed_in": "r²SCAN", "starting_structure": "a calculated one from the Alexandria database"}, "values": {"log_moment_slope_with_log_volume": 1.32, "hydrostatic_bulk_modulus_GPa": 175}, "ground_state": {"method": "r²SCAN", "program": "dft", "energy_above_hull_meV_per_atom": 26, "magnetic_order": "ferromagnetic"}, "notes_on_the_results": {"notes": ["With 2% less and more volume (steps of 0.02 in ln V), and the shape and atoms relaxed, in the same magnetic order, the pressure changes by +3.66 and −3.32 GPa, which is a bulk modulus of 175 GPa. Each 1% of volume changes a by 0.34% and c by 0.32%.", "The integral of the spin density's size, which is 0.37 μB per atom, changes by −2.63% when squeezed and by +2.65% when stretched, so d ln m/d ln V is 1.32. The net moment changes by −0.022 and +0.022 μB per formula unit."]}, "run_times": {"this_property": ["r²SCAN relaxation in a fixed cell, 5 runs (4 atoms, 4,320 k-points, spin-polarised, 1 step): 11 to 13 s each on 16 vCPUs (AMD EPYC), summing to 60 s."]}}